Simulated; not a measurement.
{"formula": "Zr3Ir2Zn", "space_group": "P4/mmm", "property": "plasma frequency and Fermi velocity", "method": {"name": "r²SCAN", "program": "The DFT code and BoltzTraP2 26.3.1", "known_error": "In our tests on 28 metals, its plasma frequencies missed the measured ones by 13% in the median and were mostly too high, most of all in the magnets Fe and FeSn, at 1.7 and 2.6 times the measured."}, "notes": ["BoltzTraP2 interpolated the bands from 440 irreducible k-points. The sums over the Fermi surface are at 300 K, without spin–orbit coupling. The plasma frequency is Drude's, unscreened. All electrons are taken to have one mean free path λ, which isn't calculated. Correlations that make electrons heavier are left out."], "structure": {"cell": {"a": 3.38, "c": 9.446}, "sites": [["Zr", "1a", 0, 0, 0], ["Zr", "2g", 0, 0, 0.3278], ["Ir", "2h", 0.5, 0.5, 0.166], ["Zn", "1d", 0.5, 0.5, 0.5]], "relaxed_in": "r²SCAN", "starting_structure": "a calculated one from the Alexandria database"}, "values": {"plasma_frequency_eV": 4.86, "rms_fermi_velocity_1e5_m_per_s": 5.11, "resistivity_times_mean_free_path_1e-16_ohm_m2": 11.1, "lowest_plasma_frequency_eV": 3.35, "highest_plasma_frequency_eV": 5.47, "resistivity_times_mean_free_path_along_best_axis_1e-16_ohm_m2": 8.86, "resistivity_times_mean_free_path_along_worst_axis_1e-16_ohm_m2": 22.5}, "ground_state": {"method": "r²SCAN", "program": "dft", "energy_above_hull_meV_per_atom": 92, "magnetic_order": "none"}, "notes_on_the_results": {"notes": ["The plasma frequency is 5.47 eV in the ab plane and 3.35 along c, with a root mean square of 4.86. On their own k-mesh, these sums have 0.62 states per eV and atom at the Fermi level.", "The resistivity times λ is 8.86 × 10⁻¹⁶ Ω m² in the ab plane and 22.5 along c, with a harmonic mean of 11.1."]}, "run_times": {"this_property": ["r²SCAN single point with band energies, 4 runs (6 atoms, 384 k-points): from 19 s (bands at 84 k-points) to 26 s (bands at 320 k-points) on 4 vCPUs (Intel Xeon), summing to 86 s.", "r²SCAN single point with band energies (6 atoms, 384 k-points, bands at 440 k-points): 11 s on 16 vCPUs (Intel Xeon).", "BoltzTraP2, band interpolation and Boltzmann transport, 3 runs (6 atoms): from 6 s (5 bands, 84 irreducible k-points) to 7 s (6 bands, 440 irreducible k-points) on 4 vCPUs (AMD EPYC), summing to 19 s.", "Together these used 9.9 vCPU-minutes."]}}